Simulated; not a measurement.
{"formula": "Li3N", "space_group": "P6/mmm", "property": "electronic permittivity and Born charges", "method": {"name": "HSE06 perturbation theory, with the ions held, on the structure from r²SCAN", "program": "dft", "known_error": "In our tests of HSE06 on 19 crystals without moments, the electronic permittivity was typically 2% from the measured one, and at worst 35% too low."}, "notes": ["The indices and the reflectance, at normal incidence, hold well below the gap and above the vibrations, and the polarisability is by Clausius and Mossotti's relation. A single permittivity is a mean over directions, and the single index and the reflectance follow from the mean electronic permittivity. The principal indices are listed lowest first, and the birefringence is their spread.", "Tensors have x along a and y in the plane of a and b, and a Born tensor is that of the atom at its site's listed position, with a row for each direction of the field. An element's sites are numbered in the structure's order.", "The structure's stability wasn't tested in HSE06.", "The remaining notes are on the crystal's structure and ground state.", "The gap in r²SCAN is typically 20 to 30% too narrow, by our tests."], "caution": "Some of these results are doubtful; see the notes after them.", "structure": {"cell": {"a": 3.61, "c": 3.856}, "sites": [["Li", "1a", 0, 0, 0], ["Li", "2d", "1/3", "2/3", 0.5], ["N", "1b", 0, 0, 0.5]], "relaxed_in": "r²SCAN", "starting_structure": "a measured one from the Crystallography Open Database"}, "values": {"electronic_permittivity": 4.72, "refractive_index": 2.17, "principal_refractive_indices": [2.138, 2.188, 2.188], "birefringence": 0.051, "reflectance_below_the_gap": 0.136, "electronic_polarisability_Å3_per_formula_unit": 5.75, "electronic_permittivity_tensor": [[4.79, 0, 0], [0, 4.79, 0], [0, 0, 4.57]], "born_charges_e": [{"site": "Li1", "mean": 0.92, "tensor": [[0.85, 0, 0], [0, 0.85, 0], [0, 0, 1.06]]}, {"site": "Li2", "mean": 0.75, "tensor": [[0.92, 0, 0], [0, 0.92, 0], [0, 0, 0.41]]}, {"site": "N", "mean": -2.42, "tensor": [[-2.7, 0, 0], [0, -2.7, 0], [0, 0, -1.87]]}]}, "measured": ["Measured: refractive index 2.12 (at 589 nm).", "Measured: refractive index 2.12 (at 589 nm, only one index listed)."], "ground_state": {"method": "r²SCAN", "program": "dft", "energy_above_hull_meV_per_atom": 0, "magnetic_order": "none"}, "notes_on_the_results": {"notes": ["Where the gap without exact exchange is narrow or closed, as it is here, HSE06's electronic permittivity can be far off."]}, "run_times": {"this_property": ["HSE06 single point (4 atoms, 5×5×5 k-mesh): 4 s on 16 vCPUs (AMD EPYC).", "HSE06 DFPT permittivity and Born charges with their ground state (4 atoms, 5×5×5 k-mesh, 6×6×6 k-mesh for the field's response in a reduced basis, 1,440-point k-mesh for the sum of the electric susceptibility, 48-point k-mesh for the exact exchange in that response): 64 s on 16 vCPUs (AMD EPYC).", "Together these used 18 vCPU-minutes."]}}